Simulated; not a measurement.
{"formula": "Sc2Cu2In", "space_group": "P4/mbm", "property": "vacancy", "of": {"defect": "Cu vacancy", "charge": 0}, "method": {"name": "r²SCAN supercell, relaxed in a fixed cell", "program": "dft", "known_error": "In 25 pure metals the vacancy's energy was 0.3 eV from the measured one on average and up to 1.1 eV off; no alloy or metallic compound was checked, and of magnetic compounds only two oxides, whose O vacancies were 0.3 and 0.9 eV too high."}, "notes": ["It is in a supercell of 60 atoms that repeats every 10.2 Å.", "In the compound the chemical potential of Cu is at most its element's, and wherever it is lower, the vacancy costs less by as much."], "values": {"formation_energy_with_its_atom_put_in_its_element_eV": 0.87, "the_same_with_no_atom_moved_eV": 0.98, "element_as": "fcc Cu (space group Fm-3m)", "change_of_net_moment_muB": 0.0}, "structure": {"cell": {"a": 7.209, "c": 3.444}, "sites": [["Sc", "4g", 0.1681, 0.6681, 0], ["Cu", "4h", 0.377, 0.877, 0.5], ["In", "2b", 0, 0, 0.5]], "relaxed_in": "r²SCAN", "starting_structure": "a calculated one from the Materials Project"}, "ground_state": {"method": "r²SCAN", "program": "dft", "energy_above_hull_meV_per_atom": 0, "magnetic_order": "none"}, "notes_on_the_results": {"notes": ["Relaxing moves the nearest atoms: 1 Cu by 0.01 Å inwards; 6 Sc by 0.06 Å inwards on average; 2 In by 0.05 Å outwards.", "A learned potential (PET-OMat) gave DFT its first guess, and found no other low minimum by pushing the atoms around this vacancy."]}, "run_times": {"this_property": ["The learned potential PET-OMat, relaxations of a supercell with a vacancy (59 atoms, 1 defect position): 27 s on 16 vCPUs (AMD EPYC).", "r²SCAN relaxation in a fixed cell, 2 runs (3×3×3 k-mesh, 4 steps): 58 s (59 atoms) and 62 s (60 atoms) on 16 vCPUs (AMD EPYC).", "r²SCAN single point, 4 runs (59 atoms): from 43 s (3×3×3 k-mesh) to 3.0 min (3×3×3 k-mesh, spin-polarised) on 16 vCPUs (AMD EPYC), summing to 8.3 min.", "r²SCAN single point, 2 runs (10 atoms): 10 s (162 k-points) and 24 s (768 k-points) on 4 vCPUs (AMD EPYC).", "Together these used 2.9 vCPU-hours.", "Its runs, timed or not, include those on the perfect crystal, but not any shared ones behind its element's energy."]}}